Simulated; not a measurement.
{"formula": "Na4Y3NpSe8", "space_group": "R-3m", "property": "relaxed structure and formation energy", "method": {"name": "r²SCAN+rVV10", "program": "dft", "known_error": "On compounds of Pa to Cm in our tests, with or without rVV10, it missed over 50 measured formation enthalpies by 0.07 to 0.08 eV per atom and 147 volumes by 2.2% on average."}, "notes": ["A learned potential took the relaxation's first steps, and DFT finished it. No distortion of lower symmetry was looked for, except any that an order of spins or orbitals brings, so the crystal may be unstable against one.", "The values with spin–orbit coupling rest on a further run, with no atom moved and the spins started along c. All the others leave it out. With Pa to Cm we haven't tested the coupling's effect on the formation energy against measurement, and it can differ much between functionals and between programs.", "The hull is built from a list of measured and predicted phases of these elements, in the same method. Most of those were relaxed by a learned potential and then loosely by DFT, which in a few left the potential's cell as it was.", "In our tests the cohesive energies of 22 transition metals missed by 0.4 eV per atom on average, and a compound carries its elements' errors in proportion.", "In our tests the cohesive energies of Th to Cm missed by up to 1 eV per atom.", "A label such as Na1 counts that element's sites, in the structure's order.", "The formation energy is relative to bcc Na, hcp Y (ferromagnetic in r²SCAN+rVV10, unlike the real metal; the moments lower that metal by about 40 meV per Y atom), α-Np and trigonal Se.", "Our list of phases has no other structure of this formula, so none was compared.", "A partly filled 5f shell has several states in r²SCAN, and a calculation can end in one that is up to 0.1 eV per atom above the lowest, with another gap and another ranking of the magnetic orders.", "The moments on neptunium are the spins alone, without the orbital moment, which opposes the spin and is usually as large or larger. The real moments on neptunium, and their order, may be quite different, or they may vanish.", "Neptunium has no stable isotope, so this crystal is radioactive.", "Whether the band gap is direct is left open, since the calculated cell, of 32 atoms, is nearly 8 copies of a smaller one, whose bands it folds together. r²SCAN puts the filled 5f levels of neptunium too high and the empty ones too low, so the real gap may be much wider than r²SCAN's.", "With spin–orbit coupling a gap in r²SCAN+rVV10 is usually too narrow, so it needn't be nearer the real one than the gap without.", "r²SCAN+rVV10 can choose the wrong magnetic order, or give one to a crystal that really has none."], "caution": "Some of these results are doubtful; see the notes after them.", "structure": {"cell": {"a": 8.295, "c": 20.569}, "sites": [["Na", "3a", 0, 0, 0], ["Na", "9e", 0.5, 0, 0], ["Y", "9d", 0.5, 0, 0.5], ["Np", "3b", 0, 0, 0.5], ["Se", "6c", 0, 0, 0.2443], ["Se", "18h", 0.1636, 0.8364, 0.0884]], "relaxed_in": "r²SCAN+rVV10", "before_relaxation": {"source": "a calculated one from the Alexandria database", "space_group": "R-3m", "cell": {"a": 8.336, "c": 20.994}, "sites": [["Na", "3a", 0, 0, 0], ["Na", "9e", 0.5, 0, 0], ["Y", "9d", 0.5, 0, 0.5], ["Np", "3b", 0, 0, 0.5], ["Se", "6c", 0, 0, 0.2434], ["Se", "18h", 0.165, 0.835, 0.0898]]}}, "values": {"formation_energy_eV_per_atom": -1.926, "energy_above_hull_meV_per_atom": 3, "cohesive_energy_eV_per_atom": 4.68, "band_gap_eV": 1.12, "density_g_per_cm3": 4.99, "volume_Å3_per_atom": 25.54, "magnetic_order": "antiferromagnetic", "kind_of_order_is_decided_in_this_method": true, "net_moment_μB_per_formula_unit": 0.0, "formation_energy_with_spin_orbit_eV_per_atom": -1.913, "band_gap_with_spin_orbit_eV": 0.92, "dimensions_of_bonding": 3, "is_polar": false, "nearest_neighbours_Å": {"Y–Se": 2.87, "Np–Se": 2.92, "Na–Se": 2.97}, "neighbours": {"Na1": "6 Se at 2.97 Å [NaSe₆ octahedron, angles 86 to 94°]", "Na2": "6 Se (2 at 3.01 and 4 at 3.02 Å) [NaSe₆ octahedron, angles 87 to 93°]", "Y": "6 Se (4 at 2.87 and 2 at 2.88 Å) [YSe₆ octahedron]", "Np": "6 Se at 2.92 Å [NpSe₆ octahedron]", "Se1": "3 Y at 2.88 Å and 3 Na at 3.01 Å", "Se2": "2 Y at 2.87 Å, 1 Np at 2.92 Å and 3 Na (1 at 2.97 and 2 at 3.02 Å)"}, "lowest_mixture_of_other_formulas": [{"formula": "NaYSe2", "space_group": "R-3m", "share_of_atoms": 0.75, "formation_energy_eV_per_atom": -1.995, "structure_is_from": "the Materials Project"}, {"formula": "NaNpSe2", "space_group": "R-3m", "share_of_atoms": 0.25, "formation_energy_eV_per_atom": -1.734, "structure_is_from": "OQMD"}], "energy_above_that_mixture_meV_per_atom": 3}, "notes_on_the_results": {"notes": ["Through its 6 Se, Na1 shares edges with 6 Na and 6 Y, and corners with 6 Np. Through its 6 Se, Na2 shares edges with 6 Na, 4 Y and 2 Np, and corners with 6 Y. Through its 6 Se, Y shares edges with 6 Na, 4 Y and 2 Np, and corners with 6 Na. Through its 6 Se, Np shares edges with 6 Na and 6 Y, and corners with 6 Na.", "The spins lie 8.3 Å or more apart and hardly couple, so they would be paramagnetic at all but the lowest temperatures.", "Its band edges weren't searched for again with spin–orbit coupling, so its gap with that may be too wide."]}, "run_times": {"relaxation_and_ground_state": ["The learned potential PET-OMat, first guess at the structure, which DFT may not use (16 atoms): 13 s on 4 vCPUs (Intel Xeon).", "r²SCAN+rVV10 single point (16 atoms, 3×3×3 k-mesh, spin-polarised): 2.0 min on 4 vCPUs (Intel Xeon).", "r²SCAN+rVV10 single point, 7 runs (spin-polarised): from 18 s (16 atoms, 4×4×4 k-mesh, light settings) to 6.8 min (32 atoms, 64 k-points) on 16 vCPUs (Intel Xeon), summing to 13 min.", "r²SCAN+rVV10 relaxation (16 atoms, 4×4×4 k-mesh, spin-polarised, 6 steps): 2.5 min on 16 vCPUs (Intel Xeon).", "r²SCAN+rVV10 single point with band energies, 3 runs (32 atoms, spin-polarised): from 36 s (8 k-points, bands at 12 k-points) to 7.0 min (64 k-points, bands at 20 k-points) on 16 vCPUs, summing to 10 min.", "r²SCAN+rVV10+SOC single point with band energies (32 atoms, 8 k-points, bands at 12 k-points): 5.8 min on 16 vCPUs (AMD EPYC).", "Together these used 8.6 vCPU-hours."]}}